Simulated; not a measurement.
{"material": "amorphous SiO₂", "defect": "C in place of Si", "method": "These results are calculated by density functional theory, in the hybrid HSE06 unless a key names another functional. The film is modelled by 6 periodic cells, with no surface, which were chosen from 12 for a low energy, a wide gap and few dangling bonds. First the learned potential PET-MAD-S 1.6 quenched them from the melt at about 80 K/ps, with springs to keep hot anions from pairing. r²SCAN then aged each by keeping whichever of over 100 local disturbances lowered it, and r²SCAN+rVV10 relaxed it to zero stress. Plain r²SCAN then relaxed its atoms once more. Each site is a random Si atom of a cell. The film only relaxes about the defect, and isn't melted or annealed with it, so an impurity that was there during growth may be bonded otherwise. Our plane-wave PAW DFT code relaxed each charge at fixed volume and spin, first in r²SCAN (500 eV) from distorted starts and from the neighbouring charges' structures, and then in HSE06 (450 eV) from the best of those, at the k-point (¼, ¼, ¼), with Γ too for the band edges. Spin–orbit coupling and zero-point motion are left out. Charged cells have Kumagai and Oba's correction, and vertical levels that of Gake et al., both in our own code, with the film's dielectric constants from perturbation theory in r²SCAN, at Γ in one to three of its cells.", "known_error": "In our tests, mostly on vacancies, H and main-group guests in oxides and nitrides, a site's thermodynamic level in HSE06 moved by 0.05 eV in VASP at the same structures (root mean square), by 0.2 in a cell four times as large, and by 0.2 with 60% more starts, which moved a mean of six sites by 0.1. Most hardly moved, and a few by 1 eV or more. Those starts moved HSE06's vertical levels by 0.4 eV, and formation energies in both HSE06 and r²SCAN by 0.2, apart from two sites in Si₃N₄. Where we compared them, HSE06's gaps of such cells lay from about 1.5 eV under measured ones (SiO₂ and AlN) to about 1 over (Nb₂O₅), so whether a level near an edge is in a real film's gap isn't settled.", "check_against_measurements": "In HSE06, eleven vertical levels in amorphous oxides were 0.9 eV from measured absorption, photoemission and detrapping energies (root mean square), which misses our bar of 0.6, though an absorption also has the attraction that these leave out. The error in a change was 1.2 eV, against 2.1 for predicting none. HSE06's thermodynamic levels in two silicate glasses failed against redox potentials in melts: under 80% of pairs were in order, and changes were worse than predicting none. A melt compensates each charge and these cells don't, and the errors follow the defect's charge, by about 1 eV for each unit.", "warnings": ["Some of these results are doubtful; see the notes after them."], "definitions": "A level is the Fermi level at which two relaxed charges are equal in energy, whatever barrier lies between them. A vertical level keeps the atoms of its first charge, and has no attraction between electron and hole. Each method's edges are its own highest filled and lowest empty levels of the same cell with nothing added. They can be tail states, and they and the film's own traps can lie on the miscoordinated atoms that a fast quench leaves. U is the level at which a charge gains an electron less that at which it loses one. It is given only at sites where every carrier is on or beside the defect, and the spin on the C changes in both steps with no bond between anions made or broken, so its mean needn't be the difference of the mean levels. A carrier counts as spread if under about half of it lies in a sphere of 15 atoms' volume. So small a cell can't hold a shallow, hydrogen-like state. A state with no unpaired electron is spin-restricted. Each method has its own state of each charge, which is the lowest that it found, except that one with a spread carrier has to be 0.7 eV lower to count, and one with a carrier trapped elsewhere 0.5 eV. Charges that weren't tried can be lower, as the film itself can trap further carriers. A bond is any contact within 0.45 Å of the covalent radii's sum that no third atom bridges at over 80°. Formation energies have the Fermi level at the method's own valence edge, and exchange atoms with graphite and Si. They leave out what the glass itself gained, where undoing the defect shows a gain. If the C held all the change, its formal valence would be the charge plus 4. An atom's spin or share is that in its Voronoi cell.", "charges_tried": ["+1", "0", "−1", "−2"], "site": "3 of 6", "place_angstrom": [2.87, 6.34, 7.09], "bonds_of_the_Si_that_was_there_in_r2scan": "O at 1.59, O at 1.61, O at 1.62, O at 1.62 Å", "the_host_cells_atoms_by_number_of_bonds_in_r2scan": {"O": {"2": 72}, "Si": {"4": 36}}, "structure_before_relaxing_made_from_the_r2scan_host": {"lattice_angstrom": [[11.573, 0.278, -0.173], [0.278, 11.647, -0.398], [-0.173, -0.398, 12.012]], "positions_angstrom": {"O1": [11.55, 1.8, 0.83], "O2": [6.22, 11.76, 7.34], "O3": [9.06, 4.94, 7.55], "O4": [9.46, 1.67, 4.5], "O5": [2.82, 9.29, 10.07], "O6": [7.83, 0.16, 9.58], "O7": [5.97, 9.45, 3.18], "O8": [5.04, 8.09, 9.3], "O9": [9.36, 8.62, 0.98], "O10": [10.92, 0.62, 6.37], "O11": [7.13, 5.08, 9.16], "O12": [0.29, 8.32, 0.13], "O13": [6.18, 2.17, 6.28], "O14": [11.46, 4.52, 8.47], "O15": [6.84, 6.25, 6.73], "O16": [9.42, 6.23, 2.07], "O17": [9.95, 2.42, 8.13], "O18": [7.97, 3.73, 5.26], "O19": [4.25, 6.67, 6.3], "O20": [4.4, 7.66, 2.12], "O21": [3.64, 11.32, 11.55], "O22": [7.16, 9.54, 8.37], "O23": [1.06, 10.72, 11.32], "O24": [9.03, 8.34, 3.58], "O25": [0.81, 1.28, 8.5], "O26": [10.84, 4.31, 1.14], "O27": [2.21, 3.88, 9.85], "O28": [11.27, 8.5, 5.04], "O29": [9.69, 3.98, 3.41], "O30": [7.28, 8.12, 10.61], "O31": [9.84, 0.25, 11.17], "O32": [7.1, 7.46, 2.0], "O33": [9.38, 9.54, 9.69], "O34": [6.67, 11.41, 4.75], "O35": [1.03, 6.26, 1.43], "O36": [5.77, 2.05, 1.22], "O37": [2.91, 9.65, 0.79], "O38": [0.55, 5.64, 10.83], "O39": [10.62, 11.47, 8.32], "O40": [3.7, 2.53, 2.79], "O41": [3.81, 9.52, 7.5], "O42": [4.88, 0.26, 3.14], "O43": [10.87, 10.9, 0.81], "O44": [11.3, 9.16, 2.58], "O45": [2.97, 0.24, 9.46], "O46": [2.83, 4.79, 7.46], "O47": [3.2, 2.32, 7.94], "O48": [2.83, 7.27, -0.07], "O49": [8.33, 0.5, 6.56], "O50": [5.54, 6.06, 10.92], "O51": [5.14, 8.74, -0.09], "O52": [2.07, 9.24, 5.57], "O53": [10.55, 3.68, 5.95], "O54": [6.18, 2.53, 3.71], "O55": [4.28, 10.4, 4.9], "O56": [2.76, 7.27, 8.41], "O57": [4.34, 1.89, 10.96], "O58": [8.51, 7.28, 8.47], "O59": [1.81, 7.33, 3.75], "O60": [1.57, 6.69, 6.22], "O61": [5.64, 11.17, 9.85], "O62": [9.91, 10.68, 4.3], "O63": [0.06, 3.0, 11.02], "O64": [4.72, 4.18, 9.17], "O65": [2.75, 4.99, 2.92], "O66": [5.87, 7.0, 4.3], "O67": [11.7, 5.56, 3.37], "O68": [1.82, 3.33, 1.11], "O69": [5.49, 4.56, 5.28], "O70": [2.43, 0.01, 6.89], "O71": [6.23, 3.59, 11.29], "O72": [4.28, 4.17, 0.85], "Si73": [10.28, 3.91, 7.55], "Si74": [9.55, 11.15, 9.48], "Si75": [2.54, 10.13, 11.44], "Si76": [1.23, 6.99, 0.02], "Si77": [10.85, 9.31, 1.02], "Si78": [2.36, 0.97, 8.18], "Si79": [3.82, 8.29, 0.74], "Si80": [5.73, 7.65, 10.69], "Si81": [1.28, 7.89, 5.18], "Si82": [9.57, 0.42, 5.51], "Si83": [10.37, 9.19, 3.91], "Si84": [8.11, 8.6, 9.3], "Si85": [7.85, 5.89, 7.96], "Si86": [3.59, 8.6, 8.82], "Si87": [5.63, 6.13, 5.65], "Si88": [6.75, 11.07, 8.69], "Si89": [8.7, 7.67, 2.13], "Si90": [5.91, 4.7, 10.13], "Si91": [0.65, 4.19, 10.08], "Si92": [5.47, 10.8, 3.89], "Si93": [10.89, 1.11, 7.92], "Si94": [5.82, 7.87, 2.92], "Si95": [3.24, 10.19, 6.12], "Si96": [6.72, 0.65, 6.44], "Si97": [4.03, 0.35, 10.66], "Si98": [0.32, 3.05, 0.6], "Si99": [9.45, 3.27, 4.8], "Si100": [10.43, 5.05, 2.49], "Si101": [5.29, 3.13, 0.09], "Si102": [1.47, 5.98, 2.95], "Si103": [3.26, 3.78, 8.63], "Si104": [3.12, 3.77, 1.92], "Si105": [5.14, 1.8, 2.71], "Si106": [6.44, 3.27, 5.12], "Si107": [11.2, 0.36, 0.21], "C108": [2.87, 6.34, 7.09]}}, "gap_in_hse06_ev": 7.48, "gap_in_r2scan_ev": 6.37, "levels": [{"charges": "+1/0", "above_valence_edge_in_hse06_ev": 0.82, "below_conduction_edge_in_hse06_ev": 6.65, "above_valence_edge_in_r2scan_ev": 0.04, "notes_on_hse06": ["Here the spin changes on the atoms beside the C, and hardly on the C itself."]}, {"charges": "0/−1", "above_valence_edge_in_hse06_ev": 7.62, "below_conduction_edge_in_hse06_ev": -0.14, "above_valence_edge_in_r2scan_ev": 6.53, "notes_on_hse06": ["Here it lies above the conduction edge, so charge −1 is at best metastable."]}, {"charges": "−1/−2", "above_valence_edge_in_hse06_ev": 6.94, "below_conduction_edge_in_hse06_ev": 0.54, "above_valence_edge_in_r2scan_ev": 5.99}, {"charges": "0/−2", "above_valence_edge_in_hse06_ev": 7.28, "below_conduction_edge_in_hse06_ev": 0.2, "above_valence_edge_in_r2scan_ev": 6.26}], "vertical_levels": [{"from_charge": "+1", "to_charge": "0", "above_valence_edge_in_hse06_ev": 3.61, "below_conduction_edge_in_hse06_ev": 3.86}, {"from_charge": "−1", "to_charge": "0", "above_valence_edge_in_hse06_ev": 4.25, "below_conduction_edge_in_hse06_ev": 3.23}, {"from_charge": "−2", "to_charge": "−1", "above_valence_edge_in_hse06_ev": 3.67, "below_conduction_edge_in_hse06_ev": 3.81}], "u_by_charge_in_hse06_ev": {"−1": -0.68}, "states_in_hse06": [{"charge": "+1", "unpaired_electrons": 1, "carriers": "on or beside the defect", "lowest_of_the_charges_tried_at_fermi_levels": "below 0.82 eV", "formation_energy_in_r2scan_ev": 6.45, "correction_included_in_hse06_ev": 0.35, "bonds_of_the_added_C": "O at 1.27, O at 1.27, O at 1.27 Å", "atoms_with_most_spin": [{"atom": "O19", "spin": 0.92, "from_the_added_atom_angstrom": 2.5, "bonds": "Si at 1.66 Å"}], "other_minima": [{"uncorrected_energy_over_this_in_hse06_ev": 0.5, "unpaired_electrons": 1}], "unpaired_electrons_tried_in_either_method": [1], "starts": {"HSE06": 4, "r²SCAN": 8}, "largest_force_ev_per_angstrom": 0.023, "relaxed_positions_of_atoms_that_moved_over_0.15_angstrom": {"O4": [9.63, 1.59, 4.53], "O5": [2.67, 9.3, 9.9], "O8": [4.96, 8.18, 9.17], "O10": [10.89, 0.48, 6.51], "O11": [7.07, 5.12, 9.02], "O15": [7.0, 6.25, 6.57], "O18": [8.07, 3.59, 5.31], "O19": [4.46, 6.75, 6.19], "O21": [3.48, 11.37, 11.32], "O27": [2.2, 4.04, 9.84], "O28": [11.22, 8.37, 5.16], "O31": [9.68, 0.12, 11.4], "O35": [1.2, 6.33, 1.57], "O38": [0.48, 5.6, 10.98], "O39": [10.68, 11.53, 8.55], "O41": [3.63, 9.51, 7.35], "O43": [10.99, 10.88, 1.01], "O44": [11.33, 9.04, 2.71], "O45": [3.16, 0.42, 9.19], "O46": [2.51, 5.17, 7.49], "O47": [2.96, 2.62, 7.72], "O50": [5.42, 6.12, 10.73], "O52": [1.92, 9.36, 5.49], "O54": [6.34, 2.5, 3.6], "O55": [4.18, 10.4, 4.75], "O59": [1.88, 7.12, 4.08], "O60": [1.52, 6.91, 6.63], "O64": [4.64, 4.32, 8.94], "O66": [5.87, 6.97, 4.13], "O69": [5.63, 4.54, 5.15], "O70": [2.45, 0.15, 6.73], "O71": [6.11, 3.67, 11.13], "Si75": [2.44, 10.15, 11.3], "Si78": [2.35, 1.13, 8.01], "Si80": [5.67, 7.7, 10.55], "Si86": [3.51, 8.67, 8.7], "Si87": [5.82, 6.1, 5.49], "Si90": [5.82, 4.77, 9.97], "Si95": [3.15, 10.28, 5.98], "Si102": [1.52, 5.91, 3.08], "Si103": [3.13, 3.98, 8.55], "C108": [2.3, 6.43, 7.5]}}, {"charge": "0", "unpaired_electrons": 0, "lowest_of_the_charges_tried_at_fermi_levels": "above 0.82 eV and below 7.28 eV", "formation_energy_in_r2scan_ev": 6.49, "bonds_of_the_added_C": "O at 1.36, O at 1.37, O at 1.38, O at 1.40 Å", "unpaired_electrons_tried_in_either_method": [0], "starts": {"HSE06": 1, "r²SCAN": 10}, "largest_force_ev_per_angstrom": 0.033, "relaxed_positions_of_atoms_that_moved_over_0.15_angstrom": {"O3": [8.93, 4.93, 7.44], "O5": [2.71, 9.16, 9.94], "O9": [9.41, 8.6, 1.16], "O13": [6.32, 2.23, 6.32], "O14": [11.31, 4.64, 8.47], "O15": [6.66, 6.28, 6.8], "O18": [7.94, 3.8, 5.07], "O19": [4.06, 6.75, 6.3], "O21": [3.52, 11.27, 11.36], "O23": [0.97, 10.62, 11.24], "O24": [9.13, 8.22, 3.75], "O27": [2.14, 4.09, 9.65], "O28": [11.38, 8.37, 5.19], "O29": [9.79, 3.77, 3.32], "O31": [9.72, 0.08, 11.33], "O32": [7.14, 7.44, 2.16], "O39": [10.68, 11.58, 8.47], "O40": [3.63, 2.4, 2.69], "O43": [10.98, 10.89, 0.97], "O44": [11.38, 9.1, 2.73], "O45": [3.07, 0.41, 9.3], "O46": [2.93, 5.05, 7.27], "O47": [3.08, 2.54, 7.75], "O56": [2.99, 7.06, 8.31], "O59": [1.87, 7.15, 3.91], "O60": [1.79, 6.77, 6.47], "O62": [9.98, 10.58, 4.47], "O66": [5.73, 7.01, 4.37], "Si75": [2.47, 10.04, 11.31], "Si77": [10.91, 9.29, 1.19], "Si78": [2.36, 1.12, 8.06], "Si81": [1.41, 7.83, 5.31], "Si83": [10.46, 9.09, 4.07], "Si87": [5.47, 6.14, 5.71], "Si89": [8.75, 7.6, 2.28], "Si103": [3.22, 3.99, 8.47]}}, {"charge": "−1", "unpaired_electrons": 1, "carriers": "on or beside the defect", "formation_energy_in_r2scan_ev": 13.02, "correction_included_in_hse06_ev": 0.48, "bonds_of_the_added_C": "O at 1.35, O at 1.36, O at 1.37 Å", "atoms_with_most_spin": [{"atom": "C108", "spin": 0.67}], "unpaired_electrons_tried_in_either_method": [1], "starts": {"HSE06": 1, "r²SCAN": 16}, "largest_force_ev_per_angstrom": 0.041, "relaxed_positions_of_atoms_that_moved_over_0.15_angstrom": {"O11": [7.01, 5.15, 9.01], "O15": [7.11, 6.25, 6.51], "O19": [4.57, 7.09, 6.26], "O21": [3.54, 11.33, 11.37], "O32": [7.16, 7.56, 1.85], "O35": [1.11, 6.33, 1.58], "O38": [0.51, 5.58, 10.98], "O43": [10.99, 10.9, 0.9], "O45": [3.15, 0.44, 9.25], "O46": [2.52, 5.13, 7.49], "O47": [2.96, 2.59, 7.72], "O55": [4.17, 10.39, 4.77], "O56": [2.6, 7.2, 8.45], "O59": [1.79, 7.14, 4.07], "O60": [1.29, 6.82, 6.66], "O64": [4.61, 4.25, 9.01], "O66": [6.06, 6.87, 4.08], "O70": [2.47, 0.1, 6.77], "O71": [6.13, 3.65, 11.16], "Si75": [2.52, 10.09, 11.29], "Si78": [2.37, 1.11, 8.02], "Si81": [1.22, 7.86, 5.41], "Si86": [3.54, 8.52, 8.66], "Si87": [5.71, 6.29, 5.6], "Si90": [5.8, 4.75, 9.98], "Si102": [1.48, 5.92, 3.09], "Si103": [3.1, 4.01, 8.5], "C108": [2.44, 6.47, 7.31]}}, {"charge": "−2", "unpaired_electrons": 0, "carriers": "on or beside the defect", "lowest_of_the_charges_tried_at_fermi_levels": "above 7.28 eV", "formation_energy_in_r2scan_ev": 19.01, "correction_included_in_hse06_ev": 1.72, "bonds_of_the_added_C": "O at 1.20, O at 1.34, Si at 1.91 Å", "other_minima": [{"uncorrected_energy_over_this_in_hse06_ev": 0.07, "unpaired_electrons": 0}], "unpaired_electrons_tried_in_either_method": [0, 2], "starts": {"HSE06": 2, "r²SCAN": 18}, "largest_force_ev_per_angstrom": 0.011, "relaxed_positions_of_atoms_that_moved_over_0.15_angstrom": {"O8": [4.82, 7.91, 9.14], "O9": [9.5, 8.62, 1.07], "O14": [11.32, 4.51, 8.61], "O19": [4.37, 7.18, 6.08], "O24": [9.16, 8.29, 3.65], "O28": [11.35, 8.51, 5.19], "O30": [7.13, 8.09, 10.44], "O31": [9.77, 0.09, 11.3], "O32": [7.21, 7.59, 1.93], "O35": [1.19, 6.39, 1.71], "O38": [0.56, 5.5, 11.09], "O42": [5.04, 0.24, 3.05], "O43": [11.02, 10.88, 0.94], "O44": [11.44, 9.12, 2.7], "O46": [2.69, 5.0, 7.3], "O47": [3.13, 2.43, 7.82], "O51": [5.09, 8.76, -0.24], "O55": [4.27, 10.55, 4.82], "O56": [2.26, 7.6, 8.26], "O59": [1.83, 6.97, 4.3], "O60": [0.33, 6.72, 7.71], "O65": [2.78, 4.86, 3.04], "O66": [6.07, 6.85, 4.11], "O67": [11.71, 5.4, 3.41], "Si76": [1.29, 6.92, 0.19], "Si77": [10.99, 9.28, 1.15], "Si80": [5.59, 7.6, 10.52], "Si81": [1.38, 7.89, 5.56], "Si83": [10.48, 9.15, 4.02], "Si86": [3.46, 8.61, 8.62], "Si87": [5.54, 6.3, 5.61], "Si90": [5.78, 4.7, 10.01], "Si102": [1.52, 5.86, 3.2], "Si103": [3.14, 4.01, 8.36], "C108": [1.34, 7.24, 7.35]}}], "notes_on_the_results": {"warnings": ["HSE06 often shares a hole between two O in silica, as at five of our six sites of Al there, where spin resonance finds it on one."]}}